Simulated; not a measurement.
{"formula": "CaRhO3", "space_group": "P2_1/m", "property": "electric field gradients and quadrupole couplings", "method": {"name": "r²SCAN", "program": "dft", "known_error": "In our tests on 74 crystals, none a known magnet or with a U, 83 quadrupole couplings lay typically 10% from the measured ones, but small ones can be far off, and in four salts with nearly degenerate d orbitals Fe's Mössbauer splittings were mostly 1.6 to 3 times too large."}, "notes": ["The gradients are for atoms at rest. Vzz is the tensor's principal value of largest size. A coupling is the size of eQVzz/h, for the isotope's tabulated quadrupole moment Q (Stone, IAEA, INDC(NDS)-0833, 2021). A site's number counts its element's sites in the structure's order.", "The gradients are those of the magnetic state, whose order, uneven filling of the orbitals or slight distortion can give a site a gradient or an asymmetry that the structure's symmetry forbids. Where it makes a site's atoms differ, the largest is given. An NQR line leaves out the hyperfine field of that order, which would split it.", "The remaining notes are on the crystal's structure and ground state.", "Without a U, r²SCAN can turn an insulating oxide or halide with moments into a metal.", "r²SCAN can give a metal moments that are too large, or that the real one lacks, and can choose the wrong order."], "caution": "Some of these results are doubtful; see the notes after them.", "structure": {"cell": {"a": 8.851, "b": 3.125, "c": 12.462, "beta": 104.01}, "sites": [["Ca", "2e", 0.0067, 0.25, 0.3502], ["Ca", "2e", 0.331, 0.25, 0.053], ["Ca", "2e", 0.3852, 0.25, 0.3331], ["Rh", "2e", 0.3549, 0.25, 0.8067], ["Rh", "2e", 0.7292, 0.25, 0.4562], ["Rh", "2e", 0.9993, 0.25, 0.8919], ["O", "2e", 0.1251, 0.25, 0.7853], ["O", "2e", 0.1243, 0.25, 0.18], ["O", "2e", 0.1278, 0.25, 0.5478], ["O", "2e", 0.4138, 0.25, 0.5503], ["O", "2e", 0.5799, 0.25, 0.8087], ["O", "2e", 0.6082, 0.25, 0.0857], ["O", "2e", 0.6726, 0.25, 0.294], ["O", "2e", 0.7871, 0.25, 0.6176], ["O", "2e", 0.883, 0.25, 0.0145]], "relaxed_in": "r²SCAN", "starting_structure": "a calculated one from the Materials Project"}, "values": {"sites": {"Ca1": {"Vzz_1e21_V_per_m2": -1.15, "asymmetry": 0.67, "isotope": "43Ca", "quadrupole_coupling_size_MHz": 1.13, "highest_NQR_line_MHz": 0.231}, "Ca2": {"Vzz_1e21_V_per_m2": 1.35, "asymmetry": 0.62, "isotope": "43Ca", "quadrupole_coupling_size_MHz": 1.33, "highest_NQR_line_MHz": 0.274}, "Ca3": {"Vzz_1e21_V_per_m2": 1.58, "asymmetry": 0.94, "isotope": "43Ca", "quadrupole_coupling_size_MHz": 1.56, "highest_NQR_line_MHz": 0.303}, "Rh1": {"Vzz_1e21_V_per_m2": -4.28, "asymmetry": 0.31}, "Rh2": {"Vzz_1e21_V_per_m2": -3.71, "asymmetry": 0.83}, "Rh3": {"Vzz_1e21_V_per_m2": -6.39, "asymmetry": 0.94}, "O1": {"Vzz_1e21_V_per_m2": 7.69, "asymmetry": 0.09, "Vzz_axis": "at 20° to its shortest bond (to Rh)", "isotope": "17O", "quadrupole_coupling_size_MHz": 4.76, "highest_NQR_line_MHz": 1.43}, "O2": {"Vzz_1e21_V_per_m2": 7.5, "asymmetry": 0.88, "Vzz_axis": "along b", "isotope": "17O", "quadrupole_coupling_size_MHz": 4.65, "highest_NQR_line_MHz": 1.25}, "O3": {"Vzz_1e21_V_per_m2": -6.86, "asymmetry": 0.89, "Vzz_axis": "at 89° to its shortest bond (to Rh)", "isotope": "17O", "quadrupole_coupling_size_MHz": 4.25, "highest_NQR_line_MHz": 1.14}, "O4": {"Vzz_1e21_V_per_m2": 6.36, "asymmetry": 0.8, "Vzz_axis": "along b", "isotope": "17O", "quadrupole_coupling_size_MHz": 3.94, "highest_NQR_line_MHz": 1.08}, "O5": {"Vzz_1e21_V_per_m2": 9.41, "asymmetry": 0.0, "Vzz_axis": "along a (towards a neighbouring Rh)", "isotope": "17O", "quadrupole_coupling_size_MHz": 5.82, "highest_NQR_line_MHz": 1.75}, "O6": {"Vzz_1e21_V_per_m2": -8.22, "asymmetry": 0.69, "Vzz_axis": "along a", "isotope": "17O", "quadrupole_coupling_size_MHz": 5.09, "highest_NQR_line_MHz": 1.42}, "O7": {"Vzz_1e21_V_per_m2": -7.89, "asymmetry": 0.16, "Vzz_axis": "along a", "isotope": "17O", "quadrupole_coupling_size_MHz": 4.88, "highest_NQR_line_MHz": 1.46}, "O8": {"Vzz_1e21_V_per_m2": 8.74, "asymmetry": 0.31, "Vzz_axis": "towards a neighbouring Rh", "isotope": "17O", "quadrupole_coupling_size_MHz": 5.41, "highest_NQR_line_MHz": 1.59}, "O9": {"Vzz_1e21_V_per_m2": -3.79, "asymmetry": 0.03, "Vzz_axis": "at 60° to its shortest bond (to Rh)", "isotope": "17O", "quadrupole_coupling_size_MHz": 2.35, "highest_NQR_line_MHz": 0.703}}}, "ground_state": {"method": "r²SCAN", "program": "dft", "energy_above_hull_meV_per_atom": 0, "magnetic_order": "ferromagnetic", "kind_of_order_is_decided_in_this_method": false}, "notes_on_the_results": {"notes": ["By Löwdin's projections, O5's p orbital along the axis of Vzz holds 1.50 electrons, and the two across it 1.73 each on average; O6's p orbital along the axis of Vzz holds 1.76 electrons, and the two across it 1.58 each on average; O8's p orbital along the axis of Vzz holds 1.51 electrons, and the two across it 1.72 each on average. These counts move charge from anions to cations, so they compare only between sites with like neighbours, and to about 0.03 electron. In our tests such counts followed large changes of a gradient, but not always those of about 10%.", "At Ca1, Ca2, Ca3, Rh1, Rh2 and Rh3, a coarser mesh of k-points may change the gradient by up to a quarter, or by 0.04 × 10²¹ V/m² where it is small.", "Where the asymmetry is near 1, Vzz's sign and axis say little.", "The remaining notes are on the crystal's structure and ground state.", "The magnetic order is undecided, since the lowest states are too close to rank with confidence.", "The ground state leaves out spin–orbit coupling, which is strong on Rh, and can change or remove the moments, and with them the order and any gap."]}, "run_times": {"this_property": ["r²SCAN single point with electric field gradients, 2 runs (30 atoms, spin-polarised): 86 s (160 k-points) and 1.8 min (288 k-points) on 16 vCPUs (AMD EPYC).", "r²SCAN single point (30 atoms, 264 k-points, spin-polarised): 2.0 min on 16 vCPUs (AMD EPYC).", "Together these used 83 vCPU-minutes."]}}